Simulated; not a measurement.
{"series": "Si(CH3)3(OH)* → Si(CH3)2(OH)* + CH3*, on the clean faces of conductors", "what_changes": "the face", "about": "These values are gathered from the members' own records, and the series may have further members that aren't given here. A pair of members is compared in the methods that have both. The methods disagree on it if two put it in opposite orders, each by more than any stated margin, and it's otherwise too close to tell if one is within that margin. Signs are counted likewise. A percentage is null where the mean size is within the margin. Agreement between methods doesn't show that they're right.", "quantities": [{"quantity": "the reaction's energy, in eV", "methods_and_checks": ["Plane-wave PAW DFT. rev-vdW-DF2 made the structures and vibrations, from starts that learned potentials proposed, and r²SCAN+rVV10, optB88-vdW and RPBE are single points on those structures. optB88-vdW is close kin to rev-vdW-DF2, so their agreement shows little, and RPBE has no dispersion, so it binds large fragments too weakly. A star marks what is adsorbed. Each fragment is alone in its cell on a clean face, where a film that grows is crowded and rough. Energies are electronic, with no zero-point energy unless they say so. Against 9 binding energies of H, O and small molecules on Ru, Rh and Ir, derived from measurements, the mean absolute error was 0.33 eV (29% of the mean size) in rev-vdW-DF2, 0.49 (43%) in r²SCAN+rVV10, 0.33 (29%) in optB88-vdW and 0.29 (25%) in RPBE. In rev-vdW-DF2, all of them were too strong. RPBE's error is mostly that of NH₃ and two alkanes, which it binds too weakly or not at all. In rev-vdW-DF2, 7 differences between them of over 0.2 eV (0.61 on average) were 25% off, and 100% had the right sign. So rev-vdW-DF2 missed our pass mark (0.2 eV and 25%, with differences under 50% off and 85% right in sign). Trends between faces are barely tested. No measured case had a halogen, a precursor or a large ligand, or was on Mo or a compound."], "members": [{"member": "Mo(110)", "note": "Si(CH3)3(OH)* is taken as it lands from the gas, with no full bond from its Si to the slab. A form with one may be much lower, and may be the one in which it lands on another face.", "rev-vdW-DF2": -0.97, "r²SCAN+rVV10": -1.1, "optB88-vdW": -0.76, "RPBE": -0.41}, {"member": "Ru(0001)", "note": "Si(CH3)3(OH)* is taken as it lands from the gas, with no full bond from its Si to the slab. A form with one may be much lower, and may be the one in which it lands on another face.", "rev-vdW-DF2": -0.86, "r²SCAN+rVV10": -1.04, "optB88-vdW": -0.59, "RPBE": -0.21}, {"member": "W(110)", "note": "Si(CH3)3(OH)* is taken as it lands from the gas, with no full bond from its Si to the slab. A form with one may be much lower, and may be the one in which it lands on another face.", "rev-vdW-DF2": -1.02, "r²SCAN+rVV10": -1.29, "optB88-vdW": -0.78, "RPBE": -0.51}], "agreement": {"margin": 0.05, "all methods but RPBE": {"on_each_member's_sign": {"agree": 3, "disagree": 0}, "on_each_pair's_order": {"agree": 2, "disagree": 0, "too_close_to_tell": 1}}, "all methods": {"on_each_member's_sign": {"agree": 3, "disagree": 0}, "on_each_pair's_order": {"agree": 2, "disagree": 0, "too_close_to_tell": 1}}, "r²SCAN+rVV10 against rev-vdW-DF2": {"on_each_member's_sign": {"agree": 3, "disagree": 0}, "on_each_pair's_order": {"agree": 2, "disagree": 0, "too_close_to_tell": 1}, "mean_difference": -0.193, "mean_absolute_difference_as_percent_of_the_mean_size": 20.4, "mean_absolute_difference_in_changes_between_members_as_percent_of_their_mean_size": 87.5}, "optB88-vdW against rev-vdW-DF2": {"on_each_member's_sign": {"agree": 3, "disagree": 0}, "on_each_pair's_order": {"agree": 2, "disagree": 0, "too_close_to_tell": 1}, "mean_difference": 0.24, "mean_absolute_difference_as_percent_of_the_mean_size": 25.3, "mean_absolute_difference_in_changes_between_members_as_percent_of_their_mean_size": 37.5}, "RPBE against rev-vdW-DF2": {"on_each_member's_sign": {"agree": 3, "disagree": 0}, "on_each_pair's_order": {"agree": 2, "disagree": 0, "too_close_to_tell": 1}, "mean_difference": 0.573, "mean_absolute_difference_as_percent_of_the_mean_size": 60.4, "mean_absolute_difference_in_changes_between_members_as_percent_of_their_mean_size": 87.5}}}, {"quantity": "the barrier, as the rise from the reactants to the highest of them, the top and the products, in eV", "methods_and_checks": ["Plane-wave PAW DFT. rev-vdW-DF2 made the structures and vibrations, from starts that learned potentials proposed, and r²SCAN+rVV10, optB88-vdW and RPBE are single points on those structures. optB88-vdW is close kin to rev-vdW-DF2, so their agreement shows little, and RPBE has no dispersion, so it binds large fragments too weakly. A star marks what is adsorbed. Each fragment is alone in its cell on a clean face, where a film that grows is crowded and rough. Energies are electronic, with no zero-point energy unless they say so. Against 15 barriers of small molecules on Ru, Rh, Ir and NiAl, derived from measurements (three are those of functionals that match molecular beams, one of them RPBE), the mean absolute error was 0.41 eV (46% of the mean size) in rev-vdW-DF2, 0.50 (55%) in r²SCAN+rVV10, 0.35 (39%) in optB88-vdW and 0.16 (18%) in RPBE. On average rev-vdW-DF2 put the 7 from the gas 0.56 eV (77%) too low, the 5 splittings on the surface 0.29 eV (31%) too low and the 3 recombinations 0.28 eV (22%) too high. In rev-vdW-DF2, 29 differences between them of over 0.2 eV (0.87 on average) were 58% off, and 86% had the right sign. So rev-vdW-DF2 missed our pass mark (0.2 eV and 25%, with differences under 50% off and 85% right in sign). RPBE met it. Trends between faces are barely tested. No measured case had a halogen, a precursor or a large ligand, or was on Mo or a silicide."], "members": [{"member": "Mo(110)", "note": "The saddle's mode hardly changes the reacting Si–C distance, so it's mainly another motion, such as a turn, a slide or an approach to the slab. Si(CH3)3(OH)* is taken as it lands from the gas, with no full bond from its Si to the slab. A form with one may be much lower, and may be the one in which it lands on another face.", "rev-vdW-DF2": 0.66, "r²SCAN+rVV10": 0.66, "optB88-vdW": 0.76, "RPBE": 1.16}, {"member": "Ru(0001)", "note": "Si(CH3)3(OH)* is taken as it lands from the gas, with no full bond from its Si to the slab. A form with one may be much lower, and may be the one in which it lands on another face.", "rev-vdW-DF2": 0.8, "r²SCAN+rVV10": 0.76, "optB88-vdW": 0.93, "RPBE": 1.25}, {"member": "W(110)", "note": "Si(CH3)3(OH)* is taken as it lands from the gas, with no full bond from its Si to the slab. A form with one may be much lower, and may be the one in which it lands on another face.", "rev-vdW-DF2": 0.82, "r²SCAN+rVV10": 0.79, "optB88-vdW": 0.93, "RPBE": 1.19}], "agreement": {"margin": 0.05, "all methods but RPBE": {"on_each_member's_sign": {"agree": 3, "disagree": 0}, "on_each_pair's_order": {"agree": 2, "disagree": 0, "too_close_to_tell": 1}}, "all methods": {"on_each_member's_sign": {"agree": 3, "disagree": 0}, "on_each_pair's_order": {"agree": 1, "disagree": 0, "too_close_to_tell": 2}}, "r²SCAN+rVV10 against rev-vdW-DF2": {"on_each_member's_sign": {"agree": 3, "disagree": 0}, "on_each_pair's_order": {"agree": 2, "disagree": 0, "too_close_to_tell": 1}, "mean_difference": -0.0233, "mean_absolute_difference_as_percent_of_the_mean_size": 3.1, "mean_absolute_difference_in_changes_between_members_as_percent_of_their_mean_size": 25.0}, "optB88-vdW against rev-vdW-DF2": {"on_each_member's_sign": {"agree": 3, "disagree": 0}, "on_each_pair's_order": {"agree": 2, "disagree": 0, "too_close_to_tell": 1}, "mean_difference": 0.113, "mean_absolute_difference_as_percent_of_the_mean_size": 14.9, "mean_absolute_difference_in_changes_between_members_as_percent_of_their_mean_size": 18.8}, "RPBE against rev-vdW-DF2": {"on_each_member's_sign": {"agree": 3, "disagree": 0}, "on_each_pair's_order": {"agree": 1, "disagree": 0, "too_close_to_tell": 2}, "mean_difference": 0.44, "mean_absolute_difference_as_percent_of_the_mean_size": 57.9, "mean_absolute_difference_in_changes_between_members_as_percent_of_their_mean_size": 81.2}}}]}